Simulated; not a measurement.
{"formula": "Ca3Pd4Al7", "space_group": "C2/m", "property": "optical response and colour of a metal", "method": {"name": "r²SCAN", "program": "dft", "known_error": "In our tests on 21 metals, its reflectance near 633 nm missed the measured one by 4 percentage points in the median, but by 19 to 28 in copper, TiN and AuAl₂, and in an earlier test by 38 in VN."}, "notes": ["The spectrum is that of independent particles, without local fields or spin–orbit coupling. The free electrons' damping isn't calculated, but taken as 0.1 eV. The transitions between bands are smeared by 0.1 eV, and their lifetimes, which would smooth peaks and dips, are left out.", "A reflectance is a flat surface's at normal incidence, and the colour is that of its mirror reflection in daylight. They and ε are means over polarisations. The film is free-standing and has that mean ε, and the sunlight is AM1.5G. The sphere is far smaller than the wavelength, and a value for a range is a mean over photon energy.", "The lowest plasmon is taken as the first energy at which ε₁ rises through zero with an ε₂ under 2, or under 5 if that zero is sharp. The strongest peak of energy loss can lie far higher. Over 8 eV ε₁ often grazes zero, so the plasmon can be many eV wide, and another zero could have counted. Its energy hasn't been tested against measurement."], "values": {"unscreened_plasma_energy_of_free_electrons_eV": 4.05, "least_unscreened_plasma_energy_over_polarisations_eV": 2.73, "polarisation_of_plasmon_and_onset": "in the direction in which the crystal conducts best", "lowest_plasmon_eV": 13.54, "interband_onset_eV": null, "reflectance_percent": {"450 nm": 61, "550 nm": 65, "633 nm": 67, "650 nm": 67}, "permittivity_at_633_nm": {"ε1": -12, "ε2": 18}, "interband_ε2": {"0.5 eV": 81, "0.75 eV": 58, "1 eV": 48, "1.25 eV": 35, "1.5 eV": 26, "2 eV": 17, "3 eV": 7.5, "5 eV": 5.5}, "plasmonic_quality_−ε1/ε2_at_633_nm": 0.63, "colour_CIELAB": {"L*": 85, "a*": -1, "b*": 4, "C*": 4}, "sunlight_absorbed_by_an_opaque_piece_percent": 32, "daylight_through_a_10_nm_film_percent": 27, "width_of_hyperbolic_range_eV": 0.0, "absorption_of_a_small_sphere_in_water_um2_per_um3": {"400 to 700 nm": 21, "700 to 1350 nm": 4.1}, "mean_interband_ε2_from_800_to_2500_nm": 47}, "structure": {"cell": {"a": 15.502, "b": 4.301, "c": 9.442, "beta": 123.96}, "sites": [["Ca", "2a", 0, 0, 0], ["Ca", "4i", 0.3047, 0, 0.3028], ["Pd", "4i", 0.1139, 0, 0.8328], ["Pd", "4i", 0.3357, 0, 0.7087], ["Al", "2c", 0, 0, 0.5], ["Al", "4i", 0.1474, 0, 0.4182], ["Al", "4i", 0.3169, 0, 0.9783], ["Al", "4i", 0.4966, 0, 0.7038]], "relaxed_in": "r²SCAN", "starting_structure": "a calculated one from the Alexandria database"}, "ground_state": {"method": "r²SCAN", "program": "dft", "energy_above_hull_meV_per_atom": 52, "magnetic_order": "none"}, "notes_on_the_results": {"notes": ["The free electrons' plasma energy is 4.05 eV (5.0 along b, 4.0 perpendicular to the bc plane and 2.7 along c). The plasmon is given for light polarised in the direction in which the crystal conducts best. With the transitions between bands, the lowest plasmon lies at 13.54 eV, where that polarisation's ε₁ rises through zero and ε₂, with the free electrons' part, is 0.76.", "For light polarised in the direction in which the crystal conducts best, the ε₂ of the transitions between bands is already over 1 at 0.3 eV, the lowest energy that is looked at, so no onset is given. A clear window, in which it stays under 1 just above the plasmon, is looked for only where the plasmon lies under 5 eV.", "At 633 nm, depending on the polarisation, the reflectance runs from 64 to 69%, a contrast of 5 points.", "The absorption of a small sphere of it in water has no strong, clear peak between 0.5 and 5 eV, but rises to 89 μm² per μm³ by 5 eV. The sphere's plasmon needs ε₁ near −3.5 and a small ε₂.", "From 0.54 eV to 1.01 eV, ε₁ is negative for one polarisation and positive for another. But to count as hyperbolic it has to be larger in size than ε₂ in both, and no such range is 0.05 eV wide. Within that stretch it comes nearest at 0.72 eV, where ε is −45 + 64i along b and 16 + 61i at 7° from c."]}, "run_times": {"this_property": ["r²SCAN single point with independent-particle optics (14 atoms, 240 k-points, 120-point k-mesh for the optics, 174 bands, k·p interpolation between the k-points): 59 s on 16 vCPUs (AMD EPYC)."]}}